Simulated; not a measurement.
{"formula": "Ni15Ge4Si", "space_group": "P4/mmm", "property": "Bader charges", "method": {"name": "r²SCAN, with Bader's analysis of the density", "program": "our DFT code", "known_error": "In our tests on over 100 crystals, our DFT code's and VASP's mean charges of an element differed by 0.01 e in the median, and by about 0.3 e at most, in perchlorates, where our DFT code's match a calculation with all the electrons."}, "notes": ["A Bader charge is not an oxidation state: in a salt it's usually smaller, and in an alloy it also counts how the atoms share the space.", "Our own script averages the atoms' charges, and gives any maximum of the density on a bond between two like atoms of a non-metal or metalloid to those atoms.", "Electrons between the atoms, as in an electride, count as an atom's unless the density has a maximum there."], "caution": "The crystal's structure or ground state is in some doubt; see the notes after the results.", "values": {"mean_charges_e": {"Ni": -0.09, "Ge": 0.23, "Si": 0.46}, "mean_basin_volumes_Å3": {"Ni": 10.5, "Ge": 12.3, "Si": 10.8}}, "structure": {"cell": {"a": 3.519, "c": 17.596}, "sites": [["Ni", "1a", 0, 0, 0], ["Ni", "2e", 0, 0.5, 0.5], ["Ni", "2g", 0, 0, 0.1975], ["Ni", "2g", 0, 0, 0.3992], ["Ni", "4i", 0, 0.5, 0.0961], ["Ni", "4i", 0, 0.5, 0.2984], ["Ge", "2h", 0.5, 0.5, 0.1978], ["Ge", "2h", 0.5, 0.5, 0.3993], ["Si", "1c", 0.5, 0.5, 0]], "relaxed_in": "r²SCAN", "starting_structure": "a calculated one from the Alexandria database"}, "ground_state": {"method": "r²SCAN", "program": "our DFT code", "energy_above_hull_meV_per_atom": 0, "magnetic_order": "ferromagnetic", "kind_of_order_is_decided_in_this_method": false}, "notes_on_the_results": {"notes": ["The remaining notes are on the crystal's structure and ground state.", "The magnetic order is undecided, since the lowest states are too close to rank with confidence. DFT often gives a metal weak moments that the real one lacks, so this one's may not be real."]}, "run_times": {"this_property": ["Our DFT code, r²SCAN single point with Bader charges (20 atoms, 968 k-points, spin-polarised): 8.2 min on 16 vCPUs (AMD EPYC)."]}}